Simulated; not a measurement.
{"formula": "LaAs2P3", "space_group": "P2_1/m", "property": "point defect", "of": {"defect": "La vacancy"}, "method": {"name": "r²SCAN supercell at one k-point, searched from several starting structures in PBEsol, corrected for its size, and set against HSE06's band edges", "program": "VASP 6.6.1, with our DFT code for the band edges and the permittivity, and pydefect 0.10.1 for the correction", "known_error": "This sort of defect wasn't checked systematically, but donors' levels deeper than 0.1 eV were 0.4 eV from measured ones on average, and anion vacancies' 0.6 eV; formation energies were 0.5 eV off for Schottky and Frenkel pairs, nearly all in halides, and a like calculation of neutral oxygen vacancies was 0.8 eV off; those tests had no host whose gap r²SCAN closes."}, "notes": ["Charges from +1 to −3 were calculated, in a supercell of 48 atoms whose images lie 9.9 Å apart. There, at one mean-value k-point, away from Γ, VASP relaxed 40 defect structures with PBEsol, and then, with r²SCAN, the best at each charge that the defect held. A relaxation stops, often at its first step in the second functional, once it is predicted to gain under 4 meV more in the first or 8 meV in the second, and that gain is counted. One that runs out of steps may have up to 50 meV left. The size correction (after Kumagai and Oba) uses a static permittivity of 15 to 20 by axis, from our DFT code's perturbation theory with r²SCAN. That functional gives this crystal next to no gap, so the permittivity is a rough one, from a coarse k-mesh that avoids the points of high symmetry, and with the response to a field in HSE06."], "caution": "Some of these results are doubtful; see the notes after them.", "values": {"host_band_gap_eV": 0.09, "stable_charges": [0, -1, -2], "transition_levels": [{"charges": "0/-1", "above_valence_band_eV": 0.02, "below_conduction_band_eV": 0.07, "kind": "shallow acceptor"}, {"charges": "-1/-2", "above_valence_band_eV": 0.08, "below_conduction_band_eV": 0.01, "kind": "shallow acceptor"}], "formation_energy_with_fermi_level_at_valence_band_top_eV": {"0": 1.7, "-1": 1.72, "-2": 1.8}, "formation_energy_with_fermi_level_in_mid_gap_eV": 1.68, "growth_for_these_energies": {"favours_the_defect": "most", "chemical_potentials_from_elements_at_0_K_eV": {"La": -3.71}, "in_equilibrium_with": ["the phases into which the crystal would decompose, in its place", "elemental As", "solid LaAs₂ from the Materials Project"]}}, "structure": {"cell": {"a": 4.967, "b": 9.854, "c": 5.771, "beta": 107.26}, "sites": [["La", "2e", 0.0807, 0.25, 0.3861], ["As", "4f", 0.2785, 0.5517, 0.3778], ["P", "2e", 0.2837, 0.25, 0.9325], ["P", "4f", 0.3841, 0.593, 0.0219]], "relaxed_in": "r²SCAN", "starting_structure": "a calculated one, made by putting other elements into a structure from the Materials Project or the Crystallography Open Database and relaxing it with the learned potential PET-OMat"}, "ground_state": {"method": "r²SCAN", "program": "our DFT code", "energy_above_hull_meV_per_atom": 11, "magnetic_order": "none"}, "notes_on_the_results": {"notes": ["Aligned by the mean electrostatic potential, HSE06's valence-band top lies 0.10 eV below r²SCAN's, and its conduction-band bottom 0.08 eV above r²SCAN's, whose bands overlap by 0.09 eV with the supercell's settings. Since its bands meet or nearly do, r²SCAN's edges needn't be the same states as HSE06's, so whatever rests on them is rough. Unless it is said below, a deep level stays put while those edges move, so its depth changes by that edge's shift.", "The level (0/−1) is shallow: no deeper state of its hole was found by a search that began in PBEsol, and a hydrogen-like model with a calculated band mass of 0.45 free-electron masses binds it by roughly 0.019 eV. The level (−1/−2) is shallow: no deeper state of its hole was found by a search that began in PBEsol, and a hydrogen-like model with a calculated band mass of 0.45 free-electron masses binds it by roughly 0.078 eV.", "At a charge of −3, its 4 nearest P (at first 3.01 to 3.17 Å away) move about 0.05 Å inwards, and its 6 nearest As (at first 3.14 to 3.64 Å away) move by under 0.05 Å on average.", "At a charge of −1 it or the atoms near it can rearrange, but the best such structure that was found misses being stable by 0.76 eV where it comes nearest: one As atom nearby moves 2.9 Å, into the empty site, and then has 2 As at 2.51 to 2.57 Å and 2 P at 2.58 to 3.00 Å.", "These energies put the crystal 11 meV per atom above its competing phases of other formulas, which is within the functional's error, so it is taken as level with them, which narrows the chemical potentials' range or fixes them.", "At the higher charges, the vacancy's holes can bond the anions around it in many ways. So further starting structures brought those anions together, or moved one towards the empty site. The most promising new structures, if any, were also relaxed in r²SCAN, and count where it finds them clearly lower. A still lower one isn't ruled out. Much of the conduction-band bottom lies on La, whose 4f levels r²SCAN misplaces, so the defect's levels are less sure than usual.", "With the Fermi level at the valence-band top, the formation energy is 1.98 eV at a charge of −3. By these runs that charge is never stable, and in a larger cell the defect may not keep it.", "The level (0/−1) lies so near the conduction-band bottom that the charge −1 may not be stable. The level (−1/−2) lies so near the conduction-band bottom that the charge −2 may not be stable. With so narrow a gap in r²SCAN the bands are far from parabolic, so the band mass is rough, and so is a shallow level's depth. Only the nearest neighbours are listed, so longer bonds may be left out.", "The remaining notes are on the crystal's structure and ground state.", "The ground state's bands, in r²SCAN, touch or overlap only slightly, and that functional can close a real gap."]}, "run_times": {"this_property": ["Our DFT code, r²SCAN single point (12 atoms, 40 k-points): 13 s on 4 vCPUs (Intel Xeon Platinum 8259CL).", "Our DFT code, HSE06 single point with band energies, 2 runs (12 atoms, 72 k-points): 3.0 min (bands at 5 k-points) and 4.8 min (bands at 4 k-points) on 16 vCPUs (AMD EPYC).", "Our DFT code, r²SCAN single point with band energies (12 atoms, 90 k-points, bands at 4 k-points): 10 s on 4 vCPUs (AMD EPYC 9R45).", "Our DFT code, r²SCAN DFPT permittivity and Born charges with their ground state (12 atoms, 40 k-points): 28 min on 4 vCPUs (Intel Xeon Platinum 8259CL).", "Our DFT code, HSE06 DFPT permittivity and Born charges with their ground state (12 atoms, 40 k-points): 54 min on 32 vCPUs (Intel Xeon).", "Our DFT code, r²SCAN DFPT Γ-point phonons with their ground state (12 atoms, 40 k-points): 45 min on 4 vCPUs (Intel Xeon 6975P-C).", "pydefect, finite-size charge corrections, 42 runs: 2 to 3 s each on 4 vCPUs, summing to 1.9 min.", "Its runs, timed or not, include those on the perfect crystal, and any on an element, but not those behind its hull of competing phases."]}}